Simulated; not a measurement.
{"formula": "Ti3Co5B2", "space_group": "P4/mbm", "property": "magnetic ground state among collinear orders", "method": {"name": "r²SCAN", "program": "dft", "known_error": "On metals of V to Ni other than oxides and halides in our tests, it told rightly whether a magnet has a net moment or is an antiferromagnet in 82 of 96, made strong magnets' net moments 14% too large on average, and gave moments to 13 of 22 that have no magnetic order. Its competing phases and elements may have used one too. Put on one zero, their energies agreed within 0.13 meV per atom in nine of ten, but about one magnetic run in fifty ended in another state."}, "notes": ["The moments are spins alone, and a site's is that within a sphere whose radius is about 0.4 of its atom's shortest bond.", "A label such as Co1 counts that element's sites, in the structure's order.", "r²SCAN puts the magnetic metals Cr, Fe and Co too low in energy beside many of their compounds, so one that has been made can seem unstable, most of all where that element is among its competing phases.", "r²SCAN can give a metal moments that are too large, or that the real one lacks, and can choose the wrong order."], "caution": "Some of these results are doubtful; see the notes after them.", "values": {"magnetic_order": "antiferromagnetic", "kind_of_order_is_decided_in_this_method": true, "net_moment_μB_per_formula_unit": 0.0, "site_moments_μB": {"Co1": [0.9, -0.9, 0.81, -0.81], "Co2": [0.97, -0.97, 0.84, -0.84], "B": [0.03, -0.03]}, "list_of_orders": [{"order": "the ground state's order (spins opposed in half of the Co1–Co2 pairs at 2.46 Å, none of the Co2–Co2 pairs at 2.54 Å and half at 2.80 Å)", "energy_meV_per_magnetic_atom": -2.5}, {"order": "parallel spins (0.8 μB on only 4/5 of the Co)", "energy_meV_per_magnetic_atom": 0}, {"order": "spins opposed in half of the Co2–Co2 pairs at 2.54 Å and none at 2.80 Å (0.9 μB on only 4/5 of the Co)", "energy_meV_per_magnetic_atom": 6.5}, {"order": "spins opposed in all of the Co1–Co2 pairs at 2.46 Å, none of the Co2–Co2 pairs at 2.54 Å and none at 2.80 Å (0.3 to 0.8 μB on Co)", "energy_meV_per_magnetic_atom": 10.4}]}, "structure": {"cell": {"a": 8.576, "c": 2.943}, "sites": [["Ti", "2a", 0, 0, 0], ["Ti", "4g", 0.1749, 0.6749, 0], ["Co", "2c", 0, 0.5, 0.5], ["Co", "8j", 0.0692, 0.2201, 0.5], ["B", "4g", 0.3784, 0.8784, 0]], "relaxed_in": "r²SCAN", "starting_structure": "a measured one from the Crystallography Open Database"}, "ground_state": {"method": "r²SCAN", "program": "dft", "energy_above_hull_meV_per_atom": 15}, "notes_on_the_results": {"notes": ["By their coarse meshes of k-points, the list's energies can be several meV off.", "Spins are opposed in half of the Co1–Co2 pairs at 2.47 Å and in none of the Co2–Co2 pairs at 2.56 Å.", "This is the lowest state found from 18 collinear starts. The list's distances and energies, per Co, are from rougher runs with fewer k-points, on the structure relaxed from parallel spins. With the two compared states relaxed and with the full k-points, this state lies 7.7 meV per Co below parallel spins. The list leaves out further states, from +9.4 up.", "In its magnetic order, a distortion strains the crystal by up to 1.0% and shifts atoms by up to 0.02 Å, which is averaged out in the structure that is given."]}}